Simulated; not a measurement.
{"formula": "FeMoO4", "space_group": "C2/m", "property": "refractive index and optical absorption", "method": {"name": "r²SCAN+U by independent particles, moved to HSE06's gap, without excitons, local fields, phonons or spin–orbit coupling", "program": "dft", "known_error": "We have no test on magnets, and in our tests on 54 other crystals with direct gaps over 1.2 eV, it missed the refractive index measured below the gap by 3% on average."}, "notes": ["Those differ slightly, which adds to the error of any difference between the runs, and can by itself fail a check.", "In a magnet one shift for all transitions is crude, and those within an ion's own shell, which colour many such crystals, are missing.", "The onsets share the error of HSE06's gap. In our tests on 44 magnetic insulators of 3d metals, HSE06 missed the measured gap, mostly an edge of absorption, by 0.7 eV on average, and was usually too wide.", "The remaining notes are on the crystal's structure and ground state.", "In our tests on oxides, the gap in r²SCAN with a U missed measured ones by 0.5 eV on average, and was about as often too wide as too narrow.", "r²SCAN+U can choose the wrong magnetic order, or give one to a crystal that really has none."], "caution": "The crystal's structure or ground state is in some doubt; see the notes after the results.", "values": {"refractive_index_at_long_wavelengths": 2.15, "electronic_permittivity": 4.6, "refractive_index_at_589_nm": 2.27, "refractive_index_at_589_nm_by_polarisation": {"perpendicular to the ab plane": 2.24, "along a": 2.27, "along b": 2.3}, "birefringence_at_long_wavelengths": 0.017, "birefringence_at_589_nm": 0.053, "abbe_number": null, "onset_of_direct_absorption_at_1_per_μm_eV": 2.56, "onset_above_band_gap_eV": 0.28, "onset_of_direct_absorption_at_10_per_μm_eV": 3.19, "direct_absorption_at_589_nm_per_μm": 0, "efficiency_of_an_ideal_solar_cell_0.5_μm_thick_by_direct_absorption_percent": 10.7}, "structure": {"cell": {"a": 10.35, "b": 9.374, "c": 7.111, "beta": 106.38}, "sites": [["Fe", "4g", 0, 0.1822, 0], ["Fe", "4i", 0.2042, 0, 0.3569], ["Mo", "4h", 0, 0.2483, 0.5], ["Mo", "4i", 0.2669, 0, 0.8995], ["O", "4i", 0.1406, 0, 0.0371], ["O", "4i", 0.1934, 0, 0.6436], ["O", "8j", 0.0428, 0.153, 0.3041], ["O", "8j", 0.1365, 0.3461, 0.0367], ["O", "8j", 0.139, 0.3549, 0.6068]], "relaxed_in": "r²SCAN+U (U = 2.5 eV on Fe and 2.7 eV on Mo)", "starting_structure": "a calculated one from the Materials Project"}, "ground_state": {"method": "r²SCAN+U", "program": "dft", "energy_above_hull_meV_per_atom": 19, "magnetic_order": "antiferromagnetic"}, "notes_on_the_results": {"notes": ["Every transition is moved up by 0.48 eV, which makes the least direct gap 2.28 eV, as in HSE06. That is also its band gap.", "The transition across r²SCAN+U's least direct gap is forbidden or nearly so: its Kane energy 2|p|²/m is under 0.01 eV. The first transition at that point whose mean Kane energy is 1 eV or more lies 2.82 eV higher.", "Some polarisation reaches 1 per μm at 2.49 eV, and at 2.69 eV all of them do, a spread of 0.19 eV. The first polarisation lies along b and the last at 11° from c, 90° apart.", "Up to 9 eV, the mean ε₂, smoothed, has peaks of 1.3 at 3.2 eV and 5.9 at 5.9 eV.", "The mean index rises by 0.1925 from 656 to 486 nm, for an Abbe number of 6.6, which doesn't count, since the crystal absorbs at or near those wavelengths.", "Sunlight (AM1.5G) offers 9.3 mA/cm² above the band gap of 2.28 eV, of which a film 500 nm thick on a mirror, with no reflection at its front, absorbs 5.9. With only the radiative loss of a perfect absorber with that gap, a film's efficiency would be 10.7%.", "The remaining notes are on the crystal's structure and ground state.", "Another structure of this formula, one built by analogy with a form of MnMoO₄, in space group P2/c, lies 11 meV per atom below the crystal."]}, "run_times": {"this_property": ["HSE06 single point with band energies (48 atoms, 16 k-points, bands at 3 k-points, spin-polarised): 2.2 min on 32 vCPUs (AMD EPYC).", "PBEsol+U single point (48 atoms, 6 k-points, spin-polarised): 23 s on 4 vCPUs (AMD EPYC).", "PBEsol+U single point (48 atoms, 6 k-points, spin-polarised): 12 s on 16 vCPUs (AMD EPYC).", "PBEsol+U search for the lowest filling of the orbitals (48 atoms, 6 k-points, spin-polarised, light settings): 97 s on one H100 GPU.", "HSE06 single point with band energies (48 atoms, 16 k-points, bands at 3 k-points, spin-polarised): 18 min on 32 vCPUs (Intel Xeon).", "r²SCAN+U single point with independent-particle optics, 2 runs (48 atoms, 72 k-points, spin-polarised): 2.1 min (1 k-point for the optics, 148 empty bands) and 57 min (222 empty bands) on 16 vCPUs (AMD EPYC).", "Together these used 27 vCPU-hours and 97 s of an H100."]}}